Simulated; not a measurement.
{"material": "GaN/In₀.₂₅Al₀.₁₂₅Ga₀.₆₂₅N on GaN(0001)", "family": "junctions of wurtzite nitrides and oxides", "design": {"substrate": "GaN", "face": "0001", "first": "GaN", "second": "In0.25Al0.125Ga0.625N"}, "junction": "GaN/In₀.₂₅Al₀.₁₂₅Ga₀.₆₂₅N on GaN(0001)", "substrate": "GaN", "face": "0001", "method": "VASP 6.6.1, with our DFT code for larger cells. Each layer is strained to the substrate's lattice and relaxed in r²SCAN+rVV10. Its band edges are HSE06's, plus the shift that spin–orbit coupling gives the valence edge in r²SCAN. A superlattice of the two, relaxed in r²SCAN, lines them up. An alloy's conduction edge is the centre of its lowest unfolded valley. For the second layer, our DFT code then relaxed the small cell and several random ones of 256 atoms in r²SCAN+rVV10, under the same strain, and calculated their levels in HSE06. The random cells' mean edges take the place of the small cell's. They are lined up with that cell by the mean potential at their atoms. The two programs' energies are matched at the small cell's highest filled and lowest empty levels, and our DFT code's unfolded weights are scaled to match VASP's in the small cell. The superlattice, the spin–orbit shift and the structures that are shown are the small cell's.", "check_against_measurements": {"summary": "Against ten measured wurtzite junctions, all with GaN or ZnO as one side, changes in the barrier for holes were worse than predicting none. That comes from ScAlN on GaN, which missed a second-hand value (Jin et al., 2020, as quoted by Lonergan et al., 2026) by 0.79 eV. Our DFT code gives the same barrier within 0.01, and the cause is unchecked. Scandium was left out of these rules after that was seen. The other nine missed by 0.07 on average, where their measured barriers average only 0.11 and none is over 0.25, so they miss the bar too. Of four barriers for electrons, two came out at about half the measured value, and one at over twice it. Larger barriers are unchecked, and the gaps weren't scored.", "properties": {"barrier for electrons": {"bar": "missed, with only four measured junctions against the six needed, which were 0.18 eV off on barriers that average 0.33", "least_change_taken_as_resolved": "0.35 eV"}, "barrier for holes": {"bar": "missed, with an error in a change of 0.25 eV, or 0.09 without one junction with scandium, where predicting no change has 0.17 and the bar is half of that", "least_change_taken_as_resolved": "0.35 eV"}}, "failed": {"barrier for holes, counting one junction with scandium, which was then left out of the family": "an error in a change of 0.25 eV, against a bar of 0.09 and 0.17 for predicting no change"}}, "limits": "The atoms are at rest and the interfaces abrupt. Each layer is taken as coherent and uniform, whether or not it could be grown so. This method's gaps are mostly too small, by up to about 0.3 eV in cubic III–V compounds, 0.5 in cubic II–VI ones and 0.9 in ZnO, so it can close a narrow gap that is really open. On this polar face the layers' polarisation gives them fields. The barriers are the steps at the interfaces, without those. In the second layer, the small cell lines indium up in a chain, which tends to lift and split its top valence levels. That is why the edges are from larger cells. The splitting and the structures that are shown, the superlattice's too, have the chain, and aren't the random alloy's. The random cells' standard errors are only from the scatter between them, and their edges aren't known to have converged with their size. The line-up is the mean over two cuts of the alloy's cell, of which the first is shown. The check against measurements was made without the larger cells, so it doesn't test that step.", "definition": "A barrier is the step in energy that a carrier meets in passing from the first layer into the second, as the mean of the superlattice's two interfaces. For electrons it is the second layer's conduction edge less the first's, and for holes the first layer's valence edge less the second's.", "barriers_eV": {"HSE06": {"electrons": -0.542, "holes": -0.154}, "HSE06 with spin–orbit coupling": {"electrons": -0.542, "holes": -0.152}}, "alignment_as_calculated": "of type I, with both carriers in the second layer, though its smaller barrier is near enough to zero for the method's error to change the type", "fields_along_0001_in_the_superlattices_layers_MV_per_cm": [2.4, -2.1], "first_layer": {"material": "GaN", "cell": "four atoms", "unstrained_a_by_Vegards_law_A": 3.182, "mean_strain_in_plane_percent": 0.0, "strain_along_growth_axis_percent": -0.0, "mean_tensile_stress_in_plane_GPa": 0.0, "mean_bond_lengths_A": {"Ga–N": 1.947}, "band_gap_eV": {"HSE06": 3.224, "HSE06 with spin–orbit coupling": 3.223}, "HSE06_valleys_above_conduction_edge_eV": {"Γ": [-0.0], "U": [2.18, 2.18, 2.18], "K": [3.11], "M": [3.15, 3.15, 3.15]}, "r2SCAN_splitting_of_top_two_valence_bands_eV": 0.004, "structure_before_relaxing": {"cell_A": [[3.182, 0.0, 0.0], [-1.591, 2.756, 0.0], [0.0, 0.0, 5.181]], "symbols": ["Ga", "N", "Ga", "N"], "positions_A": [[0.0, 1.837, 1.295], [0.0, 1.837, 3.238], [1.591, 0.919, 3.886], [1.591, 0.919, 0.648]]}, "structure_after_relaxing": {"cell_A": [[3.182, 0.0, 0.0], [-1.591, 2.756, 0.0], [0.0, 0.0, 5.181]], "symbols": ["Ga", "N", "Ga", "N"], "positions_A": [[0.0, 1.837, 1.291], [0.0, 1.837, 3.243], [1.591, 0.919, 3.881], [1.591, 0.919, 0.652]]}}, "second_layer": {"material": "In0.25Al0.125Ga0.625N", "cell": "one special quasirandom structure of 32 atoms, and 6 random cells of 256 for its edges", "unstrained_a_by_Vegards_law_A": 3.262, "mean_strain_in_plane_percent": -2.45, "strain_along_growth_axis_percent": 1.61, "mean_tensile_stress_in_plane_GPa": -10.1, "mean_bond_lengths_A": {"Al–N": 1.889, "Ga–N": 1.944, "In–N": 2.092}, "band_gap_eV": {"HSE06": 2.529, "HSE06 with spin–orbit coupling": 2.529}, "standard_errors_of_the_random_cells_mean_eV": {"valence_edge": 0.012, "conduction_edge": 0.007, "gap": 0.019}, "small_cells_HSE06_valleys_above_its_own_conduction_edge_eV": {"Γ": [0.0], "U": [2.36, 2.32, 2.37], "K": [3.13], "M": [3.56, 3.55, 3.55]}, "small_cells_r2SCAN_splitting_of_top_two_valence_bands_by_strain_and_its_low_symmetry_eV": 0.081, "small_cells_own_highest_level_above_the_valence_edge_eV": 0.095, "structure_before_relaxing": {"cell_A": [[6.364, 0.0, 0.0], [-3.182, 5.511, 0.0], [0.0, 0.0, 10.735]], "symbols": ["In", "N", "Ga", "N", "Ga", "N", "Ga", "N", "Ga", "N", "Al", "N", "In", "N", "Ga", "N", "In", "N", "Ga", "N", "Ga", "N", "Ga", "N", "Ga", "N", "In", "N", "Al", "N", "Ga", "N"], "positions_A": [[0.0, 1.837, 1.342], [0.0, 1.837, 3.355], [1.591, 0.919, 4.026], [1.591, 0.919, 0.671], [0.0, 1.837, 6.709], [0.0, 1.837, 8.722], [1.591, 0.919, 9.393], [1.591, 0.919, 6.038], [-1.591, 4.593, 1.342], [-1.591, 4.593, 3.355], [0.0, 3.674, 4.026], [0.0, 3.674, 0.671], [-1.591, 4.593, 6.709], [-1.591, 4.593, 8.722], [0.0, 3.674, 9.393], [0.0, 3.674, 6.038], [3.182, 1.837, 1.342], [3.182, 1.837, 3.355], [4.773, 0.919, 4.026], [4.773, 0.919, 0.671], [3.182, 1.837, 6.709], [3.182, 1.837, 8.722], [4.773, 0.919, 9.393], [4.773, 0.919, 6.038], [1.591, 4.593, 1.342], [1.591, 4.593, 3.355], [3.182, 3.674, 4.026], [3.182, 3.674, 0.671], [1.591, 4.593, 6.709], [1.591, 4.593, 8.722], [3.182, 3.674, 9.393], [3.182, 3.674, 6.038]]}, "structure_after_relaxing": {"cell_A": [[6.364, 0.0, 0.0], [-3.182, 5.511, 0.0], [0.0, 0.0, 10.746]], "symbols": ["In", "N", "Ga", "N", "Ga", "N", "Ga", "N", "Ga", "N", "Al", "N", "In", "N", "Ga", "N", "In", "N", "Ga", "N", "Ga", "N", "Ga", "N", "Ga", "N", "In", "N", "Al", "N", "Ga", "N"], "positions_A": [[-0.02, 1.828, 1.415], [-0.011, 1.87, 3.545], [1.602, 0.908, 4.081], [1.57, 0.83, 0.55], [0.014, 1.863, 6.688], [-0.002, 1.855, 8.672], [1.572, 0.926, 9.388], [1.598, 1.012, 6.015], [-1.577, 4.605, 1.295], [-1.459, 4.629, 3.298], [0.02, 3.702, 4.028], [0.008, 3.757, 0.606], [-1.551, 4.584, 6.788], [-1.595, 4.581, 8.879], [0.015, 3.674, 9.416], [0.139, 3.666, 5.93], [3.197, 1.814, 1.35], [3.2, 1.726, 3.455], [4.767, 0.887, 4.132], [4.79, 0.806, 0.485], [3.174, 1.83, 6.763], [3.169, 1.839, 8.73], [4.776, 0.899, 9.316], [4.775, 0.867, 6.111], [1.574, 4.612, 1.307], [1.467, 4.643, 3.277], [3.173, 3.707, 4.073], [3.17, 3.777, 0.629], [1.576, 4.578, 6.743], [1.569, 4.577, 8.643], [3.147, 3.684, 9.408], [3.062, 3.645, 6.179]]}}, "superlattice_before_relaxing": {"cell_A": [[6.364, 0.0, 0.0], [-3.182, 5.511, 0.0], [0.0, 0.0, 31.662]], "symbols": ["Ga", "N", "Ga", "N", "Ga", "N", "Ga", "N", "Ga", "N", "Ga", "N", "Ga", "N", "Ga", "N", "Ga", "N", "Ga", "N", "Ga", "N", "Ga", "N", "Ga", "N", "Ga", "N", "Ga", "N", "Ga", "N", "Ga", "N", "Ga", "N", "Ga", "N", "Ga", "N", "Ga", "N", "Ga", "N", "Ga", "N", "Ga", "N", "In", "N", "Ga", "N", "Ga", "N", "Ga", "N", "Ga", "N", "Al", "N", "In", "N", "Ga", "N", "In", "N", "Ga", "N", "Ga", "N", "Ga", "N", "Ga", "N", "In", "N", "Al", "N", "Ga", "N", "In", "N", "Ga", "N", "Ga", "N", "Al", "N", "In", "N", "Ga", "N", "Ga", "N", "In", "N"], "positions_A": [[0.0, 1.837, 1.291], [-0.0, 1.837, 3.243], [1.591, 0.919, 3.881], [1.591, 0.919, 0.652], [0.0, 1.837, 6.471], [-0.0, 1.837, 8.423], [1.591, 0.919, 9.062], [1.591, 0.919, 5.833], [0.0, 1.837, 11.652], [-0.0, 1.837, 13.604], [1.591, 0.919, 14.243], [1.591, 0.919, 11.014], [-1.591, 4.593, 1.291], [-1.591, 4.593, 3.243], [-0.0, 3.674, 3.881], [0.0, 3.674, 0.652], [-1.591, 4.593, 6.471], [-1.591, 4.593, 8.423], [-0.0, 3.674, 9.062], [0.0, 3.674, 5.833], [-1.591, 4.593, 11.652], [-1.591, 4.593, 13.604], [-0.0, 3.674, 14.243], [0.0, 3.674, 11.014], [3.182, 1.837, 1.291], [3.182, 1.837, 3.243], [4.773, 0.919, 3.881], [4.773, 0.919, 0.652], [3.182, 1.837, 6.471], [3.182, 1.837, 8.423], [4.773, 0.919, 9.062], [4.773, 0.919, 5.833], [3.182, 1.837, 11.652], [3.182, 1.837, 13.604], [4.773, 0.919, 14.243], [4.773, 0.919, 11.014], [1.591, 4.593, 1.291], [1.591, 4.593, 3.243], [3.182, 3.674, 3.881], [3.182, 3.674, 0.652], [1.591, 4.593, 6.471], [1.591, 4.593, 8.423], [3.182, 3.674, 9.062], [3.182, 3.674, 5.833], [1.591, 4.593, 11.652], [1.591, 4.593, 13.604], [3.182, 3.674, 14.243], [3.182, 3.674, 11.014], [-0.02, 1.828, 16.958], [-0.011, 1.87, 19.088], [1.602, 0.908, 19.624], [1.57, 0.83, 16.092], [0.014, 1.863, 22.23], [-0.002, 1.855, 24.215], [1.572, 0.926, 24.93], [1.598, 1.012, 21.557], [-1.577, 4.605, 16.838], [-1.459, 4.629, 18.841], [0.02, 3.702, 19.57], [0.008, 3.757, 16.148], [-1.551, 4.584, 22.33], [-1.595, 4.581, 24.421], [0.015, 3.674, 24.958], [0.139, 3.666, 21.472], [3.197, 1.814, 16.892], [3.2, 1.726, 18.998], [4.767, 0.887, 19.675], [4.79, 0.806, 16.027], [3.174, 1.83, 22.305], [3.169, 1.839, 24.272], [4.776, 0.899, 24.858], [4.775, 0.867, 21.653], [1.574, 4.612, 16.85], [1.467, 4.643, 18.82], [3.173, 3.707, 19.616], [3.17, 3.777, 16.171], [1.576, 4.578, 22.286], [1.569, 4.577, 24.185], [3.147, 3.684, 24.95], [3.062, 3.645, 21.721], [-0.02, 1.828, 27.704], [-0.011, 1.87, 29.834], [1.602, 0.908, 30.37], [1.57, 0.83, 26.838], [-1.577, 4.605, 27.584], [-1.459, 4.629, 29.587], [0.02, 3.702, 30.316], [0.008, 3.757, 26.895], [3.197, 1.814, 27.639], [3.2, 1.726, 29.744], [4.767, 0.887, 30.421], [4.79, 0.806, 26.773], [1.574, 4.612, 27.596], [1.467, 4.643, 29.566], [3.173, 3.707, 30.362], [3.17, 3.777, 26.918]]}, "superlattice_after_relaxing": {"cell_A": [[6.364, 0.0, 0.0], [-3.182, 5.511, 0.0], [0.0, 0.0, 31.662]], "symbols": ["Ga", "N", "Ga", "N", "Ga", "N", "Ga", "N", "Ga", "N", "Ga", "N", "Ga", "N", "Ga", "N", "Ga", "N", "Ga", "N", "Ga", "N", "Ga", "N", "Ga", "N", "Ga", "N", "Ga", "N", "Ga", "N", "Ga", "N", "Ga", "N", "Ga", "N", "Ga", "N", "Ga", "N", "Ga", "N", "Ga", "N", "Ga", "N", "In", "N", "Ga", "N", "Ga", "N", "Ga", "N", "Ga", "N", "Al", "N", "In", "N", "Ga", "N", "In", "N", "Ga", "N", "Ga", "N", "Ga", "N", "Ga", "N", "In", "N", "Al", "N", "Ga", "N", "In", "N", "Ga", "N", "Ga", "N", "Al", "N", "In", "N", "Ga", "N", "Ga", "N", "In", "N"], "positions_A": [[-0.002, 1.855, 1.255], [-0.002, 1.845, 3.216], [1.584, 0.921, 3.884], [1.588, 0.906, 0.646], [-0.001, 1.832, 6.478], [0.001, 1.831, 8.419], [1.594, 0.915, 9.058], [1.586, 0.918, 5.828], [0.003, 1.838, 11.64], [0.005, 1.842, 13.585], [1.589, 0.898, 14.206], [1.595, 0.916, 11.004], [-1.572, 4.595, 1.323], [-1.581, 4.593, 3.259], [-0.002, 3.668, 3.903], [-0.004, 3.698, 0.556], [-1.595, 4.591, 6.468], [-1.591, 4.59, 8.412], [0.001, 3.671, 9.049], [-0.001, 3.669, 5.841], [-1.59, 4.584, 11.63], [-1.589, 4.578, 13.569], [0.003, 3.682, 14.228], [0.002, 3.67, 10.99], [3.177, 1.82, 1.313], [3.179, 1.828, 3.253], [4.776, 0.922, 3.883], [4.769, 0.907, 0.655], [3.181, 1.835, 6.465], [3.183, 1.832, 8.41], [4.772, 0.915, 9.059], [4.776, 0.918, 5.827], [3.183, 1.839, 11.652], [3.184, 1.845, 13.603], [4.781, 0.899, 14.196], [4.773, 0.916, 11.005], [1.565, 4.594, 1.323], [1.577, 4.593, 3.26], [3.18, 3.672, 3.874], [3.179, 3.68, 0.789], [1.593, 4.591, 6.468], [1.593, 4.591, 8.412], [3.183, 3.668, 9.05], [3.181, 3.672, 5.823], [1.595, 4.583, 11.63], [1.597, 4.576, 13.568], [3.188, 3.69, 14.25], [3.185, 3.668, 10.99], [-0.001, 1.831, 16.97], [-0.005, 1.87, 19.104], [1.605, 0.91, 19.644], [1.582, 0.807, 16.116], [0.013, 1.863, 22.236], [-0.005, 1.859, 24.218], [1.57, 0.93, 24.919], [1.599, 1.014, 21.575], [-1.565, 4.6, 16.892], [-1.453, 4.627, 18.882], [0.026, 3.697, 19.591], [0.004, 3.763, 16.17], [-1.548, 4.584, 22.333], [-1.597, 4.583, 24.423], [0.014, 3.678, 24.953], [0.144, 3.665, 21.49], [3.192, 1.816, 16.92], [3.201, 1.727, 19.024], [4.771, 0.885, 19.682], [4.792, 0.809, 16.099], [3.178, 1.83, 22.309], [3.17, 1.842, 24.275], [4.775, 0.903, 24.86], [4.777, 0.867, 21.662], [1.578, 4.605, 16.873], [1.469, 4.636, 18.843], [3.175, 3.707, 19.634], [3.19, 3.781, 16.212], [1.578, 4.58, 22.294], [1.567, 4.582, 24.191], [3.145, 3.688, 24.945], [3.063, 3.646, 21.738], [-0.018, 1.838, 27.693], [-0.006, 1.882, 29.824], [1.596, 0.895, 30.356], [1.565, 0.838, 26.825], [-1.582, 4.613, 27.558], [-1.465, 4.636, 29.547], [-0.006, 3.715, 30.298], [0.006, 3.764, 26.886], [3.188, 1.822, 27.625], [3.181, 1.738, 29.732], [4.761, 0.898, 30.37], [4.786, 0.814, 26.779], [1.569, 4.615, 27.588], [1.457, 4.641, 29.564], [3.181, 3.724, 30.339], [3.164, 3.784, 26.91]]}, "run_times": ["r²SCAN+rVV10 relaxation of the 32-atom cell in our DFT code (32 atoms): 30 s on 16 vCPUs (Intel Xeon).", "HSE06 levels of the 32-atom cell in our DFT code (32 atoms): 50 s on 16 vCPUs (Intel Xeon).", "r²SCAN+rVV10 relaxation of a random cell of 256 atoms in our DFT code, 6 runs (256 atoms): 172 to 439 s each on 32 vCPUs (AMD EPYC, Intel Xeon).", "HSE06 levels of a random cell of 256 atoms in our DFT code, 6 runs (256 atoms): 171 to 461 s each on 32 vCPUs (AMD EPYC, Intel Xeon)."]}